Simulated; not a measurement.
{"material": "amorphous Si₆₁Al₁₅Mg₁₃B₁₁ oxynitride with 45% N", "nominal_atomic_percent": {"Al": 6.2, "B": 4.54, "Mg": 5.37, "N": 26.41, "O": 32.28, "Si": 25.2}, "how_its_cells_were_made": "The learned potential PET-MAD-S 1.6 cooled 6 melts of about 101 atoms (starting temperature 4000 to 4300 K) at 110 to 120 K/ps, with its pressure corrected to DFT's, to 45% of their starting temperature, and then to 300 K in a few ps. VASP, in r²SCAN+rVV10 without spin, then relaxed each glass's atoms and volume at 0 K. Springs kept the hot anions from pairing. So fast a quench leaves more disorder than a real glass has, and the composition may really crystallise or unmix.", "caution": "Some of these results are doubtful; see the notes after them.", "cell": "Number 3 of 6. One cell's values scatter about the glass's.", "atoms_in_the_cell": {"Al": 6, "B": 5, "Mg": 5, "N": 27, "O": 33, "Si": 26}, "structure": {"method": "A learned potential's quench, last relaxed in r²SCAN+rVV10 by our DFT code.", "cubic_cell_side_angstrom": 10.781, "positions_angstrom": {"Al": [[1.48, 0.55, 4.4], [4.92, 1.68, 3.31], [10.74, 0.05, 10.57], [0.05, 6.56, 4.91], [9.64, 3.54, 1.12], [1.14, 9.71, 1.77]], "B": [[7.49, 5.1, 8.31], [3.76, 8.21, 8.76], [6.64, 9.61, 0.61], [7.66, 1.59, 3.65], [0.89, 1.72, 2.11]], "Mg": [[8.78, 2.53, 9.11], [7.73, 8.08, 4.29], [6.58, 6.88, 1.62], [3.97, 7.74, 0.96], [2.15, 10.32, 7.4]], "N": [[0.93, 0.75, 9.02], [7.73, 8.89, 10.68], [0.61, 8.08, 5.7], [2.87, 9.42, 1.39], [4.3, 1.41, 4.98], [2.6, 10.09, 5.34], [8.47, 1.56, 4.64], [5.68, 2.69, 0.14], [4.66, 6.21, 2.32], [5.54, 9.1, 1.29], [1.12, 3.35, 8.03], [2.78, 7.57, 3.84], [2.43, 4.95, 3.23], [7.99, 5.44, 6.97], [9.05, 6.14, 4.56], [10.45, 9.3, 0.75], [8.47, 7.56, 2.22], [3.15, 1.42, 7.49], [6.7, 1.6, 2.68], [9.39, 7.84, 7.8], [9.97, 3.71, 5.76], [6.85, 0.24, 0.19], [4.32, 5.61, 5.08], [0.28, 6.72, 3.09], [7.36, 3.88, 8.98], [2.44, 3.4, 5.67], [9.23, 0.39, 9.49]], "O": [[1.73, 5.08, 10.01], [1.83, 1.59, 3.09], [4.87, 3.6, 3.52], [5.81, 7.78, 4.14], [3.57, 3.74, 1.23], [10.4, 5.5, 8.51], [8.07, 2.77, 0.55], [2.81, 8.7, 8.03], [7.02, 10.22, 8.24], [10.7, 2.63, 2.1], [7.25, 6.37, 8.9], [0.35, 1.32, 5.45], [9.41, 1.64, 7.29], [2.13, 6.75, 1.1], [6.82, 8.01, 6.79], [9.51, 6.95, 10.52], [9.22, 4.92, 2.0], [6.62, 5.26, 0.61], [3.5, 7.23, 9.82], [5.2, 9.9, 6.22], [7.07, 4.3, 4.82], [10.72, 10.07, 7.19], [0.89, 0.71, 1.15], [4.23, 1.15, 1.6], [5.03, 3.41, 6.35], [2.93, 2.22, 10.09], [10.29, 3.51, 10.22], [5.09, 8.57, 8.66], [8.87, 9.13, 5.43], [1.24, 5.42, 5.72], [4.67, 10.36, 3.47], [0.93, 9.77, 3.55], [0.94, 7.54, 9.44]], "Si": [[4.23, 10.52, 5.09], [7.87, 7.05, 7.55], [2.11, 1.96, 8.67], [2.01, 6.66, 10.25], [3.97, 4.67, 2.48], [6.81, 1.7, 0.97], [7.77, 10.31, 9.7], [3.73, 2.37, 6.24], [10.22, 7.03, 9.08], [1.76, 8.74, 4.64], [9.11, 8.24, 0.73], [9.69, 2.01, 5.65], [10.03, 8.78, 6.43], [5.98, 9.22, 7.47], [0.49, 4.36, 9.24], [10.27, 0.51, 8.13], [1.86, 6.49, 2.73], [5.46, 4.29, 5.06], [9.43, 6.28, 2.82], [4.49, 6.94, 3.91], [2.7, 4.9, 4.92], [0.89, 3.81, 6.35], [8.53, 4.83, 5.51], [4.26, 10.12, 1.86], [4.04, 2.42, 0.44], [6.76, 3.97, 10.54]]}}, "density": {"method": "The volume that VASP's r²SCAN+rVV10 gave after the learned potential's quench.", "known_error": "It was 4% from the measured density (root mean square) in 45 oxide glasses and dense films.", "g_per_cm3": 2.62}, "thermal_conductivity": {"method": "Calculated by the harmonic theory of Allen and Feldman, in r²SCAN+rVV10 without spin, by our plane-wave PAW DFT code. That relaxed the cell's atoms again at its volume, to 0.003 eV/Å, and found its force constants by perturbation theory, at 500 eV and Γ. They were interpolated to 4×4×4 wavevectors, with the long-ranged forces of the Born charges. A mode's diffusivity sums its couplings to the others by the heat flux, and we gave that sum's delta function a Gaussian's standard deviation of 1.6 meV, which is four spacings of the lower half of the modes. The modes have Bose–Einstein statistics, and the structure is frozen at every temperature. Anharmonicity, the long free paths of sound waves, any electrons' heat and a film's interfaces are left out.", "known_error": "It usually reads low, and it failed its check on films. For about 55 bulk oxide glasses at room temperature, it gave a median 0.8 of the measured value, and 0.65 to 1.1 for eight in ten. About a quarter of those were measured as diffusivities, which we multiplied by our own heat capacities. For 19 oxide and nitride films the median was 0.8 too, but that range was 0.5 to 1.6, and it predicted the changes between one laboratory's films no better than assuming none. In–Zn and In–Ga–Zn oxides read 0.45 to 0.75, and no oxide of Hf or Zr could be checked. Other temperatures are nearly unchecked, and the cold values can be much lower still, as Si₃N₄'s was at 100 K.", "at_300_k_w_per_m_k": 1.09, "along_x_y_and_z_at_300_k_w_per_m_k": [1.11, 1.02, 1.12], "by_temperature_w_per_m_k": {"100 K": 0.455, "150 K": 0.691, "200 K": 0.864, "250 K": 0.992, "300 K": 1.09, "400 K": 1.21, "500 K": 1.29, "600 K": 1.34}}, "dielectric_response": {"method": "Perturbation theory in r²SCAN+rVV10 by our DFT code, on a shifted 2×2×2 mesh, with the ions' part from the harmonic modes at Γ. One soft mode can dominate that part in a cell.", "known_error": "These weren't themselves checked against measurements. In 356 oxide cells both constants were a median 2% above those of a method in VASP, whose static constant erred by about 25% against measured oxides. That one was 1.6 to 1.8 times too high for five of nine films with much La or Zr, and only 0.4 to 0.6 of the four highest measured constants, those of Nb₂O₅, SrTa₂O₆, LaLuO₃ and a bismuth borate.", "electronic_dielectric_constant": 2.99, "static_dielectric_constant": 6.59, "mean_born_charges_e": {"Al": 2.67, "B": 1.99, "Mg": 2.05, "N": -2.17, "O": -1.83, "Si": 3.19}}, "notes_on_the_results": {"caution": ["In this cell, as last relaxed in r²SCAN+rVV10 by our DFT code, boron has only two neighbours within 2 Å at 1 of 5 sites. The learned potential's fast quench often leaves such atoms, which a real glass needn't have. In r²SCAN+rVV10, cells with them typically have a harmonic mode at 1,800 to 2,100 cm⁻¹, which cells without them lack."]}, "run_times": ["r²SCAN+rVV10 relaxation, perturbation theory with a field and Allen–Feldman sums in our DFT code (102 atoms): 372 s on 16 vCPUs (AMD EPYC)."]}